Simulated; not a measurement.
{"formula": "Ba2MnBr6", "space_group": "P2_1/c", "property": "magnetic ordering temperature, exchange couplings and magnons", "method": {"name": "r²SCAN+U+rVV10 (U = 1.7 eV on Mn) fit to collinear orders' energies, with a classical Monte Carlo", "program": "The DFT code and UppASD 6.0.2", "known_error": "On oxides and fluorides with a U it was mostly too low, and came within a quarter of the measured ordering temperature for 7 of 9 in our first test but only 1 of 11 in a second, where it gave 0.1 to 2 times the measured one, and it was far too high for a ferromagnetic iodide."}, "notes": ["These values belong to the calculated collinear order, which may well not be the real one, and another order would have others.", "The couplings are from the energies of collinear orders, with the relaxed crystal held. 13 runs were made, in cells of up to 36 atoms. The k-meshes have 12 to 24 points.", "The magnons are from linear spin-wave theory without anisotropy.", "The Curie–Weiss temperature is much rougher than an ordering temperature, and can have the wrong sign where couplings compete.", "A coupling's neighbours are the number of such pairs that an atom of its first site has, on average.", "With the same couplings, quantum spins S would have mean-field and Curie–Weiss temperatures (S + 1)/S times as large as these classical ones.", "With a U the couplings and magnons may still be too strong. Classical spins order too low, which can hide that in the temperature.", "The remaining notes are on the crystal's structure and ground state.", "In our tests on five chlorides and bromides, the gap in r²SCAN with a U was up to 1.5 eV too narrow.", "r²SCAN+U+rVV10 can choose the wrong magnetic order, or give one to a crystal that really has none."], "structure": {"cell": {"a": 6.917, "b": 8.281, "c": 12.081, "beta": 123.49}, "sites": [["Ba", "4e", 0.2873, 0.106, 0.7427], ["Mn", "2a", 0, 0, 0], ["Br", "4e", 0.1621, 0.0194, 0.2555], ["Br", "4e", 0.2101, 0.7032, 0.049], ["Br", "4e", 0.3734, 0.1672, 0.0471]], "relaxed_in": "r²SCAN+U+rVV10 (U = 1.7 eV on Mn)", "starting_structure": "a calculated one from the Alexandria database"}, "values": {"neel_temperature_K": 2.3, "mean_field_temperature_K": 3.1, "curie_weiss_temperature_K": -3.8, "model_keeps_the_order": true, "magnon_bandwidth_meV": 0.37, "fastest_magnon_speed_km_per_s": 0.27, "slowest_magnon_speed_km_per_s": 0.16, "mean_spins_with_what_they_induce_μB": {"Mn": 5.0}, "chief_couplings": [{"pair": "Mn–Mn", "distance_Å": 6.92, "neighbours": 2, "spins": "parallel", "J_meV": 0.01}, {"pair": "Mn–Mn", "distance_Å": 7.32, "neighbours": 4, "spins": "opposed", "J_meV": -0.12}, {"pair": "Mn–Mn", "distance_Å": 7.44, "neighbours": 4, "spins": "opposed", "J_meV": -0.11}, {"pair": "Mn–Mn", "distance_Å": 8.28, "neighbours": 2, "spins": "parallel", "J_meV": -0.06}]}, "ground_state": {"method": "r²SCAN+U+rVV10", "program": "dft", "energy_above_hull_meV_per_atom": 5, "magnetic_order": "antiferromagnetic"}, "notes_on_the_results": {"notes": ["They are fitted to E = −Σ J e·e over pairs of unit vectors, so a positive J favours parallel spins. There are 4 couplings, out to 8.3 Å, which take in those of longer bonds. The fit misses the energies by 0.00 meV per spin, where those energies span 0.89 meV per spin.", "All of one atom's couplings add up to: Mn +0.80 meV. In such a sum each counts as positive where it favours this order. In the model, parallel spins lie 0.89 meV per spin above this order, with the structure held.", "In the model this order is stable against every small turn, so no spiral, canting or other order lies lower."]}, "run_times": {"this_property": ["r²SCAN+U+rVV10 single point, 13 runs (spin-polarised): from 9 s (36 atoms, 12 k-points) to 35 s (18 atoms, 24 k-points) on 16 vCPUs, summing to 4.8 min.", "UppASD, classical Heisenberg Monte Carlo temperature scan with the model's ground state and spin waves (2 spins and 12 couplings per cell, supercells of some thousands of spins): 14 s on 16 vCPUs (Intel Xeon).", "Together these used 80 vCPU-minutes."]}}